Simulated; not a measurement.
{"formula": "Hf3Fe4P4", "space_group": "Immm", "property": "Bader charges", "method": {"name": "r²SCAN, with Bader's analysis of the density", "program": "our DFT code", "known_error": "In our tests on over 100 crystals, our DFT code's and VASP's mean charges of an element differed by 0.01 e in the median, and by about 0.3 e at most, in perchlorates, where our DFT code's match a calculation with all the electrons."}, "notes": ["Sites are numbered by element in the order of the structure's list, and are given only where an element's atoms differ by 0.05 e or more.", "A Bader charge is not an oxidation state: in a salt it's usually smaller, and in an alloy it also counts how the atoms share the space.", "Our own script averages the atoms' charges, and gives any maximum of the density on a bond between two like atoms of a non-metal or metalloid to those atoms.", "Electrons between the atoms, as in an electride, count as an atom's unless the density has a maximum there.", "The values leave out spin–orbit coupling.", "The remaining notes are on the crystal's structure and ground state.", "r²SCAN puts the magnetic metals Cr, Fe and Co too low in energy beside many of their compounds, so one that has been made can seem unstable, most of all where that element is among its competing phases.", "r²SCAN can give a metal moments that are too large, or that the real one lacks, and can choose the wrong order."], "caution": "The crystal's structure or ground state is in some doubt; see the notes after the results.", "values": {"mean_charges_e": {"Hf": 1.67, "Fe": 0.19, "P": -1.44}, "charges_of_unlike_sites_e": {"Hf1": 1.8, "Hf2": 1.61, "P1": -1.56, "P2": -1.32}, "mean_basin_volumes_Å3": {"Hf": 12.7, "Fe": 11.2, "P": 17.3}}, "structure": {"cell": {"a": 3.502, "b": 6.996, "c": 12.439}, "sites": [["Hf", "2a", 0, 0, 0], ["Hf", "4j", 0.5, 0, 0.3812], ["Fe", "8l", 0, 0.3032, 0.3234], ["P", "4h", 0, 0.2127, 0.5], ["P", "4i", 0, 0, 0.2223]], "relaxed_in": "r²SCAN", "starting_structure": "a calculated one from the Alexandria database"}, "ground_state": {"method": "r²SCAN", "program": "our DFT code", "energy_above_hull_meV_per_atom": 72, "magnetic_order": "ferromagnetic", "kind_of_order_is_decided_in_this_method": false}, "notes_on_the_results": {"notes": ["The remaining notes are on the crystal's structure and ground state.", "The magnetic order is undecided, since the lowest states are too close to rank with confidence."]}, "run_times": {"this_property": ["Our DFT code, r²SCAN single point with Bader charges (11 atoms, 648 k-points, spin-polarised): 54 s on 16 vCPUs (AMD EPYC)."]}}